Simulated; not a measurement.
{"formula": "CaYAgSe3", "space_group": "C2/m", "property": "relaxed structure and formation energy", "method": {"name": "r²SCAN", "program": "dft", "known_error": "On compounds other than oxides and halides in our tests, it missed measured formation enthalpies by 0.06 eV per atom and volumes by 1.6% on average. Its competing phases and elements may have used any of our builds. Put on one zero, their energies agreed within 0.13 meV per atom in nine of ten, but about one magnetic run in fifty ended in another state."}, "notes": ["A learned potential took the relaxation's first steps, and DFT finished it. No distortion of lower symmetry was looked for, except any that an order of spins or orbitals brings, so the crystal may be unstable against one.", "The hull is built from a list of measured and predicted phases of these elements, in the same method. Most of those were relaxed by a learned potential and then loosely by DFT, which in a few left the potential's cell as it was.", "In our tests the cohesive energies of 22 transition metals missed by 0.4 eV per atom on average, and a compound carries its elements' errors in proportion.", "A label such as Se1 counts that element's sites, in the structure's order.", "Our list of phases has no other structure of this formula, so none was compared.", "r²SCAN puts Cu's and Ag's filled d levels too high, so such a compound's gap is typically 0.6 to 1.1 eV too narrow, and can close."], "values": {"formation_energy_eV_per_atom": -1.685, "energy_above_hull_meV_per_atom": 46, "cohesive_energy_eV_per_atom": 4.46, "band_gap_eV": 0.92, "gap_is_direct": false, "least_direct_gap_eV": 0.98, "density_g_per_cm3": 5.26, "volume_Å3_per_atom": 24.93, "magnetic_order": "none", "dimensions_of_bonding": 3, "is_polar": false, "nearest_neighbours_Å": {"Ag–Se": 2.61, "Y–Se": 2.87, "Ca–Se": 3.03}, "neighbours": {"Ag": "4 Se (1 at 2.61, 2 at 2.69 and 1 at 2.70 Å) [AgSe₄, with angles of 94, 97, 107 and 125°]", "Ca": "7 Se at 3.03 to 3.28 Å", "Y": "6 Se (4 at 2.87, 1 at 2.88 and 1 at 2.90 Å) [YSe₆ octahedron, angles 85 to 98°]", "Se1": "2 Ag at 2.61 Å (180° apart) and 4 Ca at 3.03 Å", "Se2": "4 Ag at 2.69 Å and 2 Y at 2.90 Å", "Se3": "3 Y (2 at 2.87 and 1 at 2.88 Å) and 2 Ca at 3.08 Å", "Se4": "1 Ag at 2.70 Å, 2 Y at 2.87 Å and 3 Ca (2 at 3.14 and 1 at 3.28 Å)"}, "shortest_distances_of_other_pairs_Å": {"Ag–Y": 3.48, "Ag–Ag": 3.55, "Ag–Ca": 3.71}, "lowest_mixture_of_other_formulas": [{"formula": "YAgSe2", "space_group": "P-42_1m", "share_of_atoms": 0.667, "formation_energy_eV_per_atom": -1.434, "structure_is_by_analogy": true}, {"formula": "CaSe", "space_group": "Fm-3m", "share_of_atoms": 0.333, "formation_energy_eV_per_atom": -2.324, "structure_is_from": "the Materials Project"}], "energy_above_that_mixture_meV_per_atom": 46}, "structure": {"cell": {"a": 18.019, "b": 4.034, "c": 8.464, "beta": 103.4}, "sites": [["Ag", "4i", 0.0316, 0, 0.7147], ["Ca", "4i", 0.3712, 0, 0.9288], ["Y", "4i", 0.3349, 0, 0.4094], ["Se", "2a", 0, 0, 0], ["Se", "2d", 0, 0.5, 0.5], ["Se", "4i", 0.1712, 0, 0.3519], ["Se", "4i", 0.1839, 0, 0.8377]], "relaxed_in": "r²SCAN", "before_relaxation": {"source": "a calculated one from the Open Quantum Materials Database", "space_group": "C2/m", "cell": {"a": 18.002, "b": 4.032, "c": 8.468, "beta": 103.19}, "sites": [["Ag", "4i", 0.0345, 0, 0.7157], ["Ca", "4i", 0.3715, 0, 0.9263], ["Y", "4i", 0.3341, 0, 0.4067], ["Se", "2a", 0, 0, 0], ["Se", "2d", 0, 0.5, 0.5], ["Se", "4i", 0.1701, 0, 0.3529], ["Se", "4i", 0.1863, 0, 0.8427]]}}, "notes_on_the_results": {"notes": ["Through its 4 Se, Ag shares edges with 1 Ag, 2 Ca and 2 Y, and corners with 5 Ag (Ag–Se–Ag 97 to 180°), 3 Ca and 2 Y. Through its 7 Se, Ca shares faces with 2 Ca, edges with 2 Ag, 3 Ca and 4 Y, and corners with 3 Ag, 2 Ca and 4 Y. Through its 6 Se, Y shares edges with 2 Ag, 4 Ca and 4 Y, and corners with 2 Ag, 4 Ca and 1 Y (Y–Se–Y 180°).", "The formation energy is relative to fcc Ag, fcc Ca, hcp Y (ferromagnetic in r²SCAN, unlike the real metal; the moments lower that metal by about 40 meV per Y atom) and trigonal Se.", "No moments survive from a start with parallel spins.", "The band gap is indirect, from Γ to the zone-boundary point k = (1, 0, 0). The least direct gap lies at the zone-boundary point k = (1, 0, 0). Here k is in the reciprocal axes of the conventional cell."]}, "run_times": {"relaxation_and_ground_state": ["The learned potential PET-MAD, first guess at the structure, which DFT may not use (12 atoms): 15 s on 4 vCPUs (AMD EPYC).", "r²SCAN single point, 3 runs (12 atoms): from 12 s (36 k-points, spin-polarised) to 25 s (144 k-points) on 4 vCPUs (AMD EPYC), summing to 55 s.", "r²SCAN relaxation (12 atoms, 80 k-points, 6 steps): 14 s on 16 vCPUs (AMD EPYC).", "r²SCAN single point with band energies (12 atoms, 96 k-points, bands at 156 k-points): 30 s on 16 vCPUs (Intel Xeon).", "r²SCAN single point with band energies (12 atoms, 96 k-points, bands at 24 k-points): 18 s on 4 vCPUs (AMD EPYC).", "Together these used 18 vCPU-minutes."]}}